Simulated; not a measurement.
{"formula": "YbMgH4", "space_group": "Cmc2_1", "property": "refractive index and optical absorption", "method": {"name": "r²SCAN with spin–orbit coupling, by independent particles, with the shift that would give HSE06's gap without the coupling, and without excitons, local fields or phonons", "program": "dft"}, "notes": ["Optical spectrum by independent particles, in the DFT code with r²SCAN and spin–orbit coupling, on the structure that r²SCAN relaxed, without excitons, local fields or phonons. Each transition is smeared by 0.1 eV, which limits how well an onset is placed.", "The remaining notes are on the crystal's structure and ground state.", "r²SCAN binds trivalent Yb too weakly, by about 0.6 eV for each Yb atom beyond its usual error, and divalent YbCl₂ by 0.4, in our tests against measurement.", "r²SCAN puts ytterbium's filled 4f states too high, so the real gap may be much wider than r²SCAN's.", "With spin–orbit coupling a gap in r²SCAN is usually too narrow, so it needn't be nearer the real one than the gap without."], "caution": "Some of these results are doubtful; see the notes after them.", "structure": {"cell": {"a": 3.661, "b": 13.079, "c": 5.325}, "sites": [["Yb", "4a", 0, 0.1638, 0], ["Mg", "4a", 0, 0.4176, 0.0596], ["H", "4a", 0, 0.0787, 0.6259], ["H", "4a", 0, 0.2944, 0.2677], ["H", "4a", 0, 0.3265, 0.7772], ["H", "4a", 0, 0.4482, 0.4356]], "relaxed_in": "r²SCAN", "starting_structure": "a calculated one from the Alexandria database"}, "values": {"refractive_index_at_589_nm": null, "onset_of_direct_absorption_at_1_per_μm_eV": null}, "ground_state": {"method": "r²SCAN", "program": "dft", "energy_above_hull_meV_per_atom": 38, "magnetic_order": "none"}, "notes_on_the_results": {"notes": ["Since the unshifted direct gap with the coupling is so narrow, none of the figures in these notes is given as a value.", "Every transition is moved up by 1.61 eV, which without the coupling would make the least direct gap 2.06 eV, as in HSE06. The coupling narrows r²SCAN's least direct gap by 0.33 eV, to 0.12 eV, which the shift makes 1.73 eV. It narrows r²SCAN's band gap by 0.27 eV, and the same change turns the 1.74 eV in HSE06 into 1.47 eV.", "Averaged over polarisations, absorption reaches 1 per μm (10⁴ cm⁻¹) at 1.73 eV, which is 0.25 eV above the band gap of 1.47 eV, and 10 per μm at 1.78 eV. At 589 nm (2.10 eV) it is 44 per μm.", "Up to 9 eV, the mean ε₂, smoothed by 0.1 eV, has a peak of 13 at 2.1 eV.", "With the ions held, the mean permittivity is 7.46 in the static limit, for a long-wave index of 2.73 and a birefringence of 0.092. At 589 nm the mean refractive index is 3.33 (2.84 along a, 3.38 along b and 3.77 along c), with a birefringence of 0.931. That photon's energy lies above the direct gap, so the index there is the real part of a complex one, and can change fast with the wavelength. The mean index doesn't rise from 656 nm to 486, where it is 4.21 and 1.80, so it has no Abbe number.", "Sunlight (AM1.5G) offers 29.9 mA/cm² above the band gap of 1.47 eV, of which a film 500 nm thick on a mirror, with no reflection at its front, absorbs 21.7 by direct transitions. With only the radiative loss of a perfect absorber with that gap, the film's efficiency would be 23.3%.", "Without the coupling, by the same functional and shift, absorption would reach 1 per μm at 2.06 eV, which is 0.32 eV above its band gap of 1.74 eV; at 589 nm the absorption would be 6.8 per μm and the index 3.50; the film's efficiency would be 17.6%.", "The shift exceeds the unshifted direct gap with the coupling, so the strength of the absorption near the edge is uncertain. The coupling could be strong enough here to have inverted the bands, which this crystal's symmetry wouldn't show. If it has, this isn't an ordinary insulator's spectrum. With the coupling the unshifted direct gap is under 0.15 eV. In this sum one k-point at so narrow a gap stands for its whole cell of the mesh, or is missed, so the absorption near the edge and the permittivity can be out several times over. r²SCAN misplaces the f levels of Yb, so the transitions from or to them are unreliable.", "The remaining notes are on the crystal's structure and ground state.", "Spin–orbit coupling takes the ground state's density of states at the Fermi level from 0.00 to 0.29 per eV per atom."], "on_the_method": {"known_error": "Our tests don't cover a spectrum that fails its checks."}}, "run_times": {"this_property": ["r²SCAN single point (12 atoms, 80 k-points): 5 s on 4 vCPUs (AMD EPYC).", "HSE06 single point with band energies (12 atoms, 144 k-points, bands at 6 k-points): 2.1 min on 16 vCPUs (Intel Xeon).", "r²SCAN+SOC single point with band energies (12 atoms, 144 k-points, with a search for the band edges over many further k-points): 12 s on 16 vCPUs (Intel Xeon).", "r²SCAN+SOC ground state and band symmetries (12 atoms, 384 k-points): 55 s on 16 vCPUs (Intel Xeon).", "r²SCAN+SOC single point with independent-particle optics (12 atoms, 384 k-points, 10,368-point k-mesh for the optics, 82 empty bands): 32 min on 32 vCPUs (Intel Xeon).", "r²SCAN single point with independent-particle optics (12 atoms, 384 k-points, 10,368-point k-mesh for the optics, 79 bands): 61 s on 16 vCPUs (AMD EPYC).", "r²SCAN single point with independent-particle optics (12 atoms, 240 k-points, 120-point k-mesh for the optics, 79 bands, k·p interpolation between the k-points): 29 s on 4 vCPUs (AMD EPYC).", "Together these used 18 vCPU-hours."]}}